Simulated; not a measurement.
{"series": "Ions by the loss of Cl from SnH₄₋ₙClₙ, in the gas", "what_changes": "the number of H ligands that Cl replaces, n", "about": "These values are gathered from the members' own records, and the series may have further members that aren't given here. A pair of members is compared in the methods that have both. The methods disagree on it if two put it in opposite orders, each by more than any stated margin, and it's otherwise too close to tell if one is within that margin. Signs are counted likewise. A percentage is null where the mean size is within the margin. Agreement between methods doesn't show that they're right.", "quantities": [{"quantity": "the threshold at 0 K of dissociative attachment, with the electron on what is lost, in eV", "methods_and_checks": ["A threshold is the least energy that an electron has to bring for the parts at rest, with no barrier or resonance calculated, and a negative one means that the step gives out energy. Single points in PySCF, in a triple-zeta basis with diffuse functions (quadruple zeta for CCSD(T)), on ωB97X-D3(BJ) structures, with a shared spin–orbit shift and, unless the value is vertical, zero-point energy. A member may never have been made. Each ion has the lowest form that any start reached. Other isomers weren't searched for, and may lie lower. Thresholds of attachment aren't checked against measurements."], "members": [{"member": "e⁻ + SnH3Cl → SnH3 + Cl⁻", "ωB97M-V": 0.37, "PBE0-D3(BJ)": 0.4, "r²SCAN-D4": 0.34, "B2GP-PLYP-D3(BJ)": 0.41, "CCSD(T)": 0.41}, {"member": "e⁻ + SnH2Cl2 → SnH2Cl + Cl⁻", "ωB97M-V": 0.31, "PBE0-D3(BJ)": 0.33, "r²SCAN-D4": 0.27, "B2GP-PLYP-D3(BJ)": 0.35, "CCSD(T)": 0.38}, {"member": "e⁻ + SnHCl3 → SnHCl2 + Cl⁻", "ωB97M-V": 0.16, "PBE0-D3(BJ)": 0.16, "r²SCAN-D4": 0.09, "B2GP-PLYP-D3(BJ)": 0.18, "CCSD(T)": 0.24}, {"member": "e⁻ + SnCl4 → SnCl3 + Cl⁻", "ωB97M-V": -0.03, "PBE0-D3(BJ)": -0.04, "r²SCAN-D4": -0.11, "B2GP-PLYP-D3(BJ)": -0.02, "CCSD(T)": 0.07}], "agreement": {"margin": 0.05, "all methods": {"on_each_member's_sign": {"agree": 3, "disagree": 1}, "on_each_pair's_order": {"agree": 5, "disagree": 0, "too_close_to_tell": 1}}, "PBE0-D3(BJ) against ωB97M-V": {"on_each_member's_sign": {"agree": 3, "disagree": 0, "too_close_to_tell": 1}, "on_each_pair's_order": {"agree": 6, "disagree": 0}, "mean_difference": 0.01, "mean_absolute_difference_as_percent_of_the_mean_size": 6.9, "mean_absolute_difference_in_changes_between_members_as_percent_of_their_mean_size": 10.4}, "r²SCAN-D4 against ωB97M-V": {"on_each_member's_sign": {"agree": 3, "disagree": 0, "too_close_to_tell": 1}, "on_each_pair's_order": {"agree": 6, "disagree": 0}, "mean_difference": -0.055, "mean_absolute_difference_as_percent_of_the_mean_size": 25.3, "mean_absolute_difference_in_changes_between_members_as_percent_of_their_mean_size": 13.3}, "B2GP-PLYP-D3(BJ) against ωB97M-V": {"on_each_member's_sign": {"agree": 3, "disagree": 0, "too_close_to_tell": 1}, "on_each_pair's_order": {"agree": 6, "disagree": 0}, "mean_difference": 0.0275, "mean_absolute_difference_as_percent_of_the_mean_size": 12.6, "mean_absolute_difference_in_changes_between_members_as_percent_of_their_mean_size": 8.1}, "CCSD(T) against ωB97M-V": {"on_each_member's_sign": {"agree": 3, "disagree": 0, "too_close_to_tell": 1}, "on_each_pair's_order": {"agree": 5, "disagree": 0, "too_close_to_tell": 1}, "mean_difference": 0.0725, "mean_absolute_difference_as_percent_of_the_mean_size": 33.3, "mean_absolute_difference_in_changes_between_members_as_percent_of_their_mean_size": 14.1}}}, {"quantity": "the threshold at 0 K of dissociative ionisation, in eV", "methods_and_checks": ["A threshold is the least energy that an electron has to bring for the parts at rest, with no barrier or resonance calculated, and a negative one means that the step gives out energy. Single points in PySCF, in a triple-zeta basis with diffuse functions (quadruple zeta for CCSD(T)), on ωB97X-D3(BJ) structures, with a shared spin–orbit shift and, unless the value is vertical, zero-point energy. A member may never have been made. Each ion has the lowest form that any start reached. Other isomers weren't searched for, and may lie lower. The check that follows covers only the members that are marked as within it. On 16 measured thresholds of dissociative ionisation (of halomethanes, three hydrides and three carbonyls), ωB97M-V is off by a mean of 0.25 eV (2.1%), which passes the limit of 3% that was set beforehand, as do its trends."], "members": [{"member": "e⁻ + SnH3Cl → SnH3⁺ + Cl + 2 e⁻", "ωB97M-V": 11.52, "PBE0-D3(BJ)": 11.55, "r²SCAN-D4": 11.65, "B2GP-PLYP-D3(BJ)": 11.48, "CCSD(T)": 11.55}, {"member": "e⁻ + SnH2Cl2 → SnH2Cl⁺ + Cl + 2 e⁻", "ωB97M-V": 11.72, "PBE0-D3(BJ)": 11.7, "r²SCAN-D4": 11.79, "B2GP-PLYP-D3(BJ)": 11.67, "CCSD(T)": 11.74}, {"member": "e⁻ + SnHCl3 → SnHCl2⁺ + Cl + 2 e⁻", "ωB97M-V": 11.95, "PBE0-D3(BJ)": 11.92, "r²SCAN-D4": 11.99, "B2GP-PLYP-D3(BJ)": 11.9, "CCSD(T)": 11.97}, {"member": "e⁻ + SnCl4 → SnCl3⁺ + Cl + 2 e⁻", "ωB97M-V": 12.23, "PBE0-D3(BJ)": 12.17, "r²SCAN-D4": 12.24, "B2GP-PLYP-D3(BJ)": 12.17, "CCSD(T)": 12.23}], "agreement": {"margin": 0.05, "all methods": {"on_each_member's_sign": {"agree": 4, "disagree": 0}, "on_each_pair's_order": {"agree": 6, "disagree": 0}}, "PBE0-D3(BJ) against ωB97M-V": {"on_each_member's_sign": {"agree": 4, "disagree": 0}, "on_each_pair's_order": {"agree": 6, "disagree": 0}, "mean_difference": -0.02, "mean_absolute_difference_as_percent_of_the_mean_size": 0.3, "mean_absolute_difference_in_changes_between_members_as_percent_of_their_mean_size": 11.9}, "r²SCAN-D4 against ωB97M-V": {"on_each_member's_sign": {"agree": 4, "disagree": 0}, "on_each_pair's_order": {"agree": 6, "disagree": 0}, "mean_difference": 0.0625, "mean_absolute_difference_as_percent_of_the_mean_size": 0.5, "mean_absolute_difference_in_changes_between_members_as_percent_of_their_mean_size": 16.5}, "B2GP-PLYP-D3(BJ) against ωB97M-V": {"on_each_member's_sign": {"agree": 4, "disagree": 0}, "on_each_pair's_order": {"agree": 6, "disagree": 0}, "mean_difference": -0.05, "mean_absolute_difference_as_percent_of_the_mean_size": 0.4, "mean_absolute_difference_in_changes_between_members_as_percent_of_their_mean_size": 2.5}, "CCSD(T) against ωB97M-V": {"on_each_member's_sign": {"agree": 4, "disagree": 0}, "on_each_pair's_order": {"agree": 6, "disagree": 0}, "mean_difference": 0.0175, "mean_absolute_difference_as_percent_of_the_mean_size": 0.1, "mean_absolute_difference_in_changes_between_members_as_percent_of_their_mean_size": 3.8}}}, {"quantity": "the threshold at 0 K of dissociative attachment, with the electron on what remains, in eV", "methods_and_checks": ["A threshold is the least energy that an electron has to bring for the parts at rest, with no barrier or resonance calculated, and a negative one means that the step gives out energy. Single points in PySCF, in a triple-zeta basis with diffuse functions (quadruple zeta for CCSD(T)), on ωB97X-D3(BJ) structures, with a shared spin–orbit shift and, unless the value is vertical, zero-point energy. A member may never have been made. Each ion has the lowest form that any start reached. Other isomers weren't searched for, and may lie lower. Thresholds of attachment aren't checked against measurements."], "members": [{"member": "e⁻ + SnH3Cl → SnH3⁻ + Cl", "ωB97M-V": 2.1, "PBE0-D3(BJ)": 2.09, "r²SCAN-D4": 2.07, "B2GP-PLYP-D3(BJ)": 2.1, "CCSD(T)": 2.05}, {"member": "e⁻ + SnH2Cl2 → SnH2Cl⁻ + Cl", "ωB97M-V": 1.35, "PBE0-D3(BJ)": 1.36, "r²SCAN-D4": 1.36, "B2GP-PLYP-D3(BJ)": 1.32, "CCSD(T)": 1.32}, {"member": "e⁻ + SnHCl3 → SnHCl2⁻ + Cl", "ωB97M-V": 0.49, "PBE0-D3(BJ)": 0.51, "r²SCAN-D4": 0.52, "B2GP-PLYP-D3(BJ)": 0.42, "CCSD(T)": 0.48}, {"member": "e⁻ + SnCl4 → SnCl3⁻ + Cl", "ωB97M-V": -0.53, "PBE0-D3(BJ)": -0.51, "r²SCAN-D4": -0.51, "B2GP-PLYP-D3(BJ)": -0.64, "CCSD(T)": -0.54}], "agreement": {"margin": 0.05, "all methods": {"on_each_member's_sign": {"agree": 4, "disagree": 0}, "on_each_pair's_order": {"agree": 6, "disagree": 0}}, "PBE0-D3(BJ) against ωB97M-V": {"on_each_member's_sign": {"agree": 4, "disagree": 0}, "on_each_pair's_order": {"agree": 6, "disagree": 0}, "mean_difference": 0.01, "mean_absolute_difference_as_percent_of_the_mean_size": 1.3, "mean_absolute_difference_in_changes_between_members_as_percent_of_their_mean_size": 1.1}, "r²SCAN-D4 against ωB97M-V": {"on_each_member's_sign": {"agree": 4, "disagree": 0}, "on_each_pair's_order": {"agree": 6, "disagree": 0}, "mean_difference": 0.0075, "mean_absolute_difference_as_percent_of_the_mean_size": 2.0, "mean_absolute_difference_in_changes_between_members_as_percent_of_their_mean_size": 2.2}, "B2GP-PLYP-D3(BJ) against ωB97M-V": {"on_each_member's_sign": {"agree": 4, "disagree": 0}, "on_each_pair's_order": {"agree": 6, "disagree": 0}, "mean_difference": -0.0525, "mean_absolute_difference_as_percent_of_the_mean_size": 4.7, "mean_absolute_difference_in_changes_between_members_as_percent_of_their_mean_size": 4.2}, "CCSD(T) against ωB97M-V": {"on_each_member's_sign": {"agree": 4, "disagree": 0}, "on_each_pair's_order": {"agree": 6, "disagree": 0}, "mean_difference": -0.025, "mean_absolute_difference_as_percent_of_the_mean_size": 2.2, "mean_absolute_difference_in_changes_between_members_as_percent_of_their_mean_size": 1.6}}}]}